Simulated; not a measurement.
{"fragment": "F2", "formula": "F2", "face": "ZrSi₂(021)", "about": "Part of a network of reactions for the thermal atomic layer deposition of ZrSi2 on itself. The slab was cut from the crystal at rev-vdW-DF2's lattice (a = 3.698, b = 14.789, c = 3.674 Å), and is 8.9 Å thick, with its lowest 56% of atoms held and Si outermost. In rev-vdW-DF2 it had the lowest surface energy, by only 2.8%, of 36 endings of 9 low-index faces that aren't polar, each in its smallest cell, at chemical potentials midway between those of the film's equilibria with its two neighbouring solids. In rev-vdW-DF2's tests of this slab with Cl, CO and an adatom, a finer k-mesh than the energies' moved an energy of adsorption by up to 0.02 eV (1.3%), a wider cell (where the site was the same) by 0.03 eV (2.3%), and more held layers by 0.10 eV (7.1%), where the percentages are of those energies' mean size. By rev-vdW-DF2's static energies this ending would take up more Si even at the film's Si-poor limit, so a lone fragment here binds to a face that would probably be partly covered.", "method": "Plane-wave PAW DFT. rev-vdW-DF2 made the structures and vibrations, from starts that learned potentials proposed, and r²SCAN+rVV10, optB88-vdW and RPBE are single points on those structures. optB88-vdW is close kin to rev-vdW-DF2, so their agreement shows little, and RPBE has no dispersion, so it binds large fragments too weakly. A star marks what is adsorbed. Each fragment is alone in its cell on a clean face, where a film that grows is crowded and rough. Energies are electronic, with no zero-point energy unless they say so. The slab is Zr18Si36, with its lowest 30 atoms held, in a cell of 0.92 nm² by 25 Å, with a dipole correction. Its k-mesh is 2×2 shifted for structures and 3×3 for energies, which are extrapolated from a Gaussian smearing of 0.2 eV. Each energy had a search for lower electronic states. rev-vdW-DF2's also tested for a magnet, and the other methods have spin only where it found one. Free molecules and solids were relaxed in rev-vdW-DF2 too, in cells and meshes of their own, and each method has one cutoff for them and the slab. Atoms count as bonded within 1.22 times the sum of their covalent radii plus 0.1 Å, and hollows of different stacking aren't told apart. Wavenumbers are with the slab held still, so by the reduced mass the stretch of a bond to one of its atoms is too low, by up to about half where that atom is much the lighter.", "search": "The learned potential PET-MAD relaxed 40 starts, which were made by docking it at random sites. Another learned potential relaxed 48 more starts. DFT relaxed 3 of the proposed structures.", "known_errors": ["Against 9 binding energies of H, O and small molecules on Ru, Rh and Ir, derived from measurements, the mean absolute error was 0.33 eV (29% of the mean size) in rev-vdW-DF2, 0.49 (43%) in r²SCAN+rVV10, 0.33 (29%) in optB88-vdW and 0.29 (25%) in RPBE. In rev-vdW-DF2, all of them were too strong. RPBE's error is mostly that of NH₃ and two alkanes, which it binds too weakly or not at all. In rev-vdW-DF2, 7 differences between them of over 0.2 eV (0.61 on average) were 25% off, and 100% had the right sign. So rev-vdW-DF2 missed our pass mark (0.2 eV and 25%, with differences under 50% off and 85% right in sign). Trends between faces are barely tested. No measured case had a halogen, a precursor or a large ligand, or was on Mo or a compound.", "A random 75 early fragments were searched again, about three times as hard and from another seed. In rev-vdW-DF2 that found a state over 0.1 eV lower (3% of a mean formation energy) in 6 of them, by at most 0.8 eV. The larger ones among them had had about 50 to 65 starts on PET-MAD, where later ones have 112."], "first_starts_that_became_something_else_on_PET-MAD": {"2 F*": 39}, "outcome": "No minimum was found in which it stays whole. In rev-vdW-DF2 the lowest of its starts relaxed to 2 F*.", "run_times": ["a search for a fragment's poses with the learned potential PET-MAD (56 atoms): 154 s on 16 vCPUs (Intel Xeon).", "relaxations with a learned potential, and not DFT (56 atoms): 8 s on one shared H100.", "rev-vdW-DF2 relaxation of a slab, 4 runs (54 to 56 atoms): 18 to 245 s each on 16 vCPUs (AMD EPYC, Intel Xeon).", "rev-vdW-DF2 single point on a slab, with a search for lower electronic states, 2 runs (54 atoms): 11 to 97 s each on 16 vCPUs (AMD EPYC).", "r²SCAN+rVV10 single point on a slab, with a search for lower electronic states (54 atoms): 105 s on 16 vCPUs (Intel Xeon).", "optB88-vdW single point on a slab, with a search for lower electronic states (54 atoms): 50 s on 16 vCPUs (Intel Xeon).", "RPBE single point on a slab, with a search for lower electronic states (54 atoms): 16 s on 16 vCPUs (AMD EPYC)."]}